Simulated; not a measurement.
{"material": "amorphous Si₈₄B₁₆ oxide", "family": "silicate glasses and oxynitrides", "design": {"base": "Si", "second": "B", "second_percent": 16, "third": null, "third_percent": 0, "fourth": null, "fourth_percent": 0, "nitrogen": 0}, "nominal_atomic_percent": {"B": 5.48, "O": 65.75, "Si": 28.77}, "method": "The learned potential PET-MAD-S 1.6 cooled 6 melts of about 101 atoms (starting temperature 4500 K) at 120 K/ps, with its pressure corrected to DFT's, to 45% of their starting temperature, and then to 300 K in a few ps. r²SCAN+rVV10 then relaxed each glass's atoms and volume at 0 K. Springs kept the hot anions from pairing. So fast a quench leaves more disorder than a real glass has, and the composition may really crystallise or unmix. VASP then calculated the cells in r²SCAN+rVV10 at one k-point, without spin. A learned potential proposes how the ions follow a strain or a field, and directions in which it slides are pinned. That can leave one cell's modulus a fifth too high. The moduli are Voigt's averages, an upper bound. Neighbours are counted within 1.32 times the cation's usual distance to its three nearest anions, and their means are over the cations. The mean bond length averages each kind of bond's median. The formation energy is from the elements' crystals and molecules, with no correction. The electrons' responses are plain r²SCAN's. The spectrum is of independent electrons on a finer mesh, with the empty bands raised by HSE06's shift. Tauc's line is fitted where α is 30,000 to 200,000 per cm, and no gap is given where it ends well below the cells' lowest transitions. The index is at 633 nm, from ε∞ in a finite field, with that spectrum's dispersion.", "check_against_measurements": {"summary": "Against measurements on dense films and bulk glasses of oxides and oxynitrides, this method's mean error, and its root-mean-square error in a change, were: density 1% low and 5% (45 cases); Young's modulus 18% low and 21% (29 cases); index 1% high and 3% (34 cases); dielectric constant κ 3% low and 37% (76 cases); Tauc gap 13% low and 23% (31 cases, and 1 with no value). Over amorphous materials of all sorts, they were 1% high and 2% for 50 bond lengths, and 1% high and 13% for 53 coordination numbers. No formation energy or thermal conductivity was compared.", "properties": {"density": {"bar": "met", "least_change_taken_as_resolved": "12%"}, "Young's modulus": {"bar": "missed, with an error in a change of 21% (23% among films), against a bar of 11% and 64% for predicting no change", "least_change_taken_as_resolved": "26%"}, "refractive index": {"bar": "missed, with an error in a change of 4.1% among films, against a bar of 3.5% and 19% for predicting no change", "least_change_taken_as_resolved": "7%"}, "dielectric constant κ": {"bar": "missed, with an error in a change of 37% (45% among films), against a bar of 15% and 90% for predicting no change", "least_change_taken_as_resolved": "57%"}, "Tauc gap": {"bar": "missed, with an error in a change of 23%, against a bar of 9% and 39% for predicting no change", "least_change_taken_as_resolved": "26%"}, "mean bond length": {"bar": "missed, with an error in a change of 2.7% among films, against a bar of 2% and 22% for predicting no change", "least_change_taken_as_resolved": "4%"}, "mean coordination number": {"bar": "missed, with an error in a change of 13% (15% among films), against a bar of 10% and 69% for predicting no change", "least_change_taken_as_resolved": "17%"}}}, "density_g_per_cm3": {"mean": 2.142, "standard_error": 0.031, "cells": 6}, "youngs_modulus_gpa": {"mean": 55.685, "standard_error": 2.636, "cells": 6}, "refractive_index": {"mean": 1.454, "standard_error": 0.007, "cells": 4}, "static_dielectric_constant": {"mean": 3.636, "standard_error": 0.058, "cells": 4}, "tauc_gap_ev": {"mean": 8.497, "standard_error": 0.058, "cells": 4}, "mean_coordination": {"mean": 3.826, "standard_error": 0.006, "cells": 6}, "mean_bond_length_angstrom": {"mean": 1.587, "standard_error": 0.002, "cells": 6}, "formation_energy_ev_per_atom": {"mean": -2.908, "standard_error": 0.006, "cells": 6}, "neighbours": {"B": {"O": {"number": 2.971, "median_distance_angstrom": 1.369}}, "O": {"B": {"number": 0.254, "median_distance_angstrom": 1.369}, "Si": {"number": 1.741, "median_distance_angstrom": 1.619}}, "Si": {"O": {"number": 3.994, "median_distance_angstrom": 1.619}}}, "spectrum": {"note": "Near and below the gap it includes the defect states that so fast a quench leaves.", "photon_energy_ev": [7.5, 8.0, 8.5, 9.0, 9.5, 10.0, 10.5, 11.0, 11.5], "epsilon_2": [0.002, 0.011, 0.043, 0.132, 0.446, 0.936, 1.194, 1.518, 1.869]}, "notes_on_the_results": {"remarks": ["HSE06's highest filled and lowest empty levels at Γ, which may be a defect's, lie 7.42, 7.45, 7.33, 7.40 eV apart in the cells. It puts the six levels on each side of the gap 1.15 eV further apart, on average, than r²SCAN does.", "Tauc's line is fitted to the cells' mean r²SCAN spectrum of independent electrons, raised by that much, where α is 30,000 to 200,000 cm⁻¹. α first reaches 10,000 cm⁻¹ at 8.45 eV and 100,000 cm⁻¹ at 9.45 eV.", "The cells' own indices are 1.446, 1.471, 1.458, 1.439, and those cells' mean density is 2.140 g/cm³."]}, "run_times": ["melt and quench on the learned potential PET-MAD-S 1.6, 6 runs (97 to 102 atoms): 2,787 to 5,733 s each on 4 vCPUs (AMD EPYC, Intel Xeon).", "r²SCAN+rVV10 relaxation in VASP, 6 runs (97 to 102 atoms): 210 to 390 s each on 16 vCPUs (AMD EPYC, Intel Xeon).", "r²SCAN response to a field in VASP, 4 runs (97 to 102 atoms): 854 to 2,209 s each on 16 vCPUs (AMD EPYC, Intel Xeon).", "r²SCAN response to a field in VASP (again, by damped steps, as the Born charges had missed their sum rule), 3 runs (97 to 102 atoms): 1,022 to 3,538 s each on 16 vCPUs (AMD EPYC, Intel Xeon).", "r²SCAN+rVV10 force constants in VASP, 4 runs (97 to 102 atoms): 629 to 827 s each on 16 vCPUs (AMD EPYC, Intel Xeon).", "r²SCAN+rVV10 elastic constants in VASP, 6 runs (97 to 102 atoms): 660 to 965 s each on 16 vCPUs (AMD EPYC, Intel Xeon).", "HSE06 levels in VASP, 4 runs (97 to 102 atoms): 113 to 166 s each on 16 vCPUs (AMD EPYC, Intel Xeon).", "r²SCAN optical spectrum in VASP, 4 runs (97 to 102 atoms): 359 to 608 s each on 16 vCPUs (AMD EPYC, Intel Xeon)."]}